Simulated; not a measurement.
{"material": "amorphous Ga₂Si₂O₇ on Si", "family": "amorphous insulators on silicon, germanium and other cubic channels", "design": {"channel": "Si", "host": "Ga", "guest": "Si", "share": 0.5, "nitrogen": 0}, "what": "one periodic stack of amorphous Ga₂Si₂O₇ and Si(001), with two interfaces", "formula": "Ga24O100Si112", "method": "A stack is periodic, with two abrupt interfaces on Si(001), and has no native oxide, interlayer, hydrogen or fixed charge. The insulator has just enough extra anions to take the electrons of the faces' cut bonds. The insulator was melted and quenched between the faces by the learned potential PET-MAD, with every mass set to 25 u, under restraints that keep the channel whole, its back bonds free of anions, the anions apart and the film unpolarised. Then r²SCAN relaxed it for up to about eight steps at one k-point, with the channel's inner planes held, and lined up the two sides by the potentials at their atoms. The insulator's edges are medians over 6 cells of the glass alone, which PET-MAD quenched and r²SCAN relaxed. They are from PBE0 with 1/ε∞ of exact exchange, in one snapshot of PET-MAD's zero-point and 300 K vibrations. The channel's edges are HSE06's at r²SCAN's lattice, with the valence edge raised as spin–orbit coupling raises r²SCAN's. The code is our DFT code, but for the channel's lattice and spin–orbit shift and the glass's ε∞, which are VASP's.", "check_against_measurements": {"summary": "This method failed its check, against internal photoemission from one group on 12 channels and photoemission from seven groups on silicon. Between channels, a change in the insulator's conduction edge over the channel's valence edge was 0.68 eV off (root mean square), where 0.5 was allowed and predicting no change gives 0.70. A change of insulator was 0.69 eV off for electrons, against 0.64, and 0.87 for holes, against 0.92. Without silica, both were about twice as far off as predicting no change. Against internal photoemission, the conduction edges of insulators other than silica lay 0.5 eV too low on silicon, on average, and 0.5 eV too high on germanium. Barriers for holes were 0.7 eV too high on average, and Al₂O₃'s and HfO₂'s on silicon 0.9 to 2.3 eV too high. Nine of the alloy channels weren't compared, SiGe among them. The channel's gap, which the barrier for electrons subtracts, is unchecked, as are the density, the permittivity and the bonds.", "properties": {}}, "caveats": ["The potential feels no long-range field, and it sets where the ions near the interface end up, and so the interface's dipole. Melting eight pairs again in r²SCAN moved their mean barriers by up to 0.7 eV, and the standard errors leave that out.", "A stack has a gap if r²SCAN gives it over 0.3 eV at its one k-point. The others are averaged in, and the mean is unsound if they are the majority.", "By our own rule, a cell is partly crystallised if its cations' strongest Bragg peak is over half a perfect crystal's. Glassy ones have 0.15 to 0.4 of it, and some lie between.", "The hybrid's gaps of these glasses can miss those of real films by about 2 eV either way. Silica's is 9.9 eV against a measured 8.9 (Afanas'ev and Stesmans, 2000)."], "against_photoemission": "This very pair wasn't compared. In the check's Si₀.₆Hf₀.₄O₂ on Si, the insulator's conduction edge over the channel's valence edge is 0.28 eV above one group's measured value, and the barrier for holes is 1.22 eV above one group's measured value. In the check's SiO₂ on Si, the insulator's conduction edge over the channel's valence edge is 0.11 eV below the median of 3 series of measurements (whose values span 0.2 eV), and the barrier for holes is 1.13 eV above the median of 5 series of measurements (whose values span 0.5 eV). This design may miss by another amount.", "this_stack": {"electron_barrier_ev": 0.103, "hole_barrier_ev": 5.618, "r2scan_gap_at_one_k_point_ev": 0.318}, "mean_of_all_stacks": {"electron_barrier_ev": null, "hole_barrier_ev": null, "percent_with_a_gap": 40.0}, "partly_crystallised": false, "strongest_bragg_peak_of_the_cations": 0.185, "mean_atom_of_the_channel_faces": {"bonds_to_insulator_anions": 2.0, "bonds_to_insulator_cations": 0.0, "bonds_along_the_face": 0.0, "share_with_under_four_bonds": 0.0}, "largest_force_left_ev_angstrom": 0.099, "quench_ps": 14.7, "structure_from_learned_potential": {"lattice_angstrom": [[10.88, 0.0, 0.0], [0.0, 10.88, 0.0], [0.0, 0.0, 32.915]], "sites_fractional": [["Si", 0.9785, 0.9969, 0.4087], ["Si", 0.2719, 0.2501, 0.4096], ["Si", 0.9917, 0.4696, 0.4088], ["Si", 0.2734, 0.7677, 0.4168], ["Si", 0.4744, 0.9792, 0.414], ["Si", 0.786, 0.267, 0.4109], ["Si", 0.4722, 0.4681, 0.4211], ["Si", 0.7874, 0.7752, 0.4141], ["Si", 0.1282, 0.3606, 0.3694], ["Si", 0.3795, 0.1156, 0.3683], ["Si", 0.1282, 0.875, 0.3747], ["Si", 0.3787, 0.6213, 0.3768], ["Si", 0.6271, 0.3762, 0.3772], ["Si", 0.8729, 0.1265, 0.3655], ["Si", 0.6269, 0.8713, 0.3763], ["Si", 0.8832, 0.6247, 0.3727], ["Si", 0.0013, 0.2478, 0.3273], ["Si", 0.2465, 0.9965, 0.33], ["Si", 0.0049, 0.7513, 0.3312], ["Si", 0.252, 0.5003, 0.3322], ["Si", 0.5057, 0.2523, 0.3316], ["Si", 0.7425, 0.9964, 0.3303], ["Si", 0.5018, 0.7465, 0.3333], ["Si", 0.748, 0.5023, 0.3328], ["Si", 0.125, 0.125, 0.2892], ["Si", 0.375, 0.375, 0.2892], ["Si", 0.125, 0.625, 0.2892], ["Si", 0.375, 0.875, 0.2892], ["Si", 0.625, 0.125, 0.2892], ["Si", 0.875, 0.375, 0.2892], ["Si", 0.625, 0.625, 0.2892], ["Si", 0.875, 0.875, 0.2892], ["Si", 0.0, 0.0, 0.2479], ["Si", 0.25, 0.25, 0.2479], ["Si", 0.0, 0.5, 0.2479], ["Si", 0.25, 0.75, 0.2479], ["Si", 0.5, 0.0, 0.2479], ["Si", 0.75, 0.25, 0.2479], ["Si", 0.5, 0.5, 0.2479], ["Si", 0.75, 0.75, 0.2479], ["Si", 0.125, 0.375, 0.2066], ["Si", 0.375, 0.125, 0.2066], ["Si", 0.125, 0.875, 0.2066], ["Si", 0.375, 0.625, 0.2066], ["Si", 0.625, 0.375, 0.2066], ["Si", 0.875, 0.125, 0.2066], ["Si", 0.625, 0.875, 0.2066], ["Si", 0.875, 0.625, 0.2066], ["Si", 0.0, 0.25, 0.1653], ["Si", 0.25, 0.0, 0.1653], ["Si", 0.0, 0.75, 0.1653], ["Si", 0.25, 0.5, 0.1653], ["Si", 0.5, 0.25, 0.1653], ["Si", 0.75, 0.0, 0.1653], ["Si", 0.5, 0.75, 0.1653], ["Si", 0.75, 0.5, 0.1653], ["Si", 0.125, 0.125, 0.1239], ["Si", 0.375, 0.375, 0.1239], ["Si", 0.125, 0.625, 0.1239], ["Si", 0.375, 0.875, 0.1239], ["Si", 0.625, 0.125, 0.1239], ["Si", 0.875, 0.375, 0.1239], ["Si", 0.625, 0.625, 0.1239], ["Si", 0.875, 0.875, 0.1239], ["Si", 0.9991, 0.0015, 0.0845], ["Si", 0.25, 0.2468, 0.0808], ["Si", 0.0025, 0.4969, 0.0803], ["Si", 0.2468, 0.7536, 0.081], ["Si", 0.499, 0.0033, 0.0824], ["Si", 0.7426, 0.2544, 0.082], ["Si", 0.5006, 0.5003, 0.0806], ["Si", 0.7496, 0.7507, 0.083], ["Si", 0.1281, 0.3703, 0.0367], ["Si", 0.3719, 0.1162, 0.0383], ["Si", 0.1174, 0.8823, 0.0409], ["Si", 0.3825, 0.6384, 0.0395], ["Si", 0.6194, 0.37, 0.0361], ["Si", 0.871, 0.1243, 0.046], ["Si", 0.6339, 0.8893, 0.0424], ["Si", 0.8669, 0.6185, 0.0412], ["Si", 0.9851, 0.2366, 0.0007], ["Si", 0.2588, 0.9761, 0.995], ["Si", 0.9619, 0.7767, 0.0053], ["Si", 0.2771, 0.4933, 0.9999], ["Si", 0.463, 0.2671, 0.9957], ["Si", 0.7723, 0.9975, 0.998], ["Si", 0.5397, 0.7486, 0.0002], ["Si", 0.725, 0.5185, 0.9956], ["O", 0.0547, 0.2621, 0.7249], ["O", 0.7778, 0.8312, 0.8142], ["O", 0.9156, 0.6233, 0.6649], ["O", 0.6885, 0.0508, 0.5265], ["Si", 0.5553, 0.084, 0.7807], ["Ga", 0.1652, 0.3842, 0.5328], ["O", 0.6429, 0.1303, 0.6022], ["O", 0.7632, 0.7221, 0.4598], ["O", 0.5525, 0.6963, 0.7897], ["O", 0.8576, 0.8292, 0.5262], ["O", 0.6066, 0.0356, 0.7365], ["Si", 0.4639, 0.3932, 0.5098], ["O", 0.144, 0.6817, 0.6361], ["Ga", 0.1003, 0.1337, 0.4879], ["O", 0.7198, 0.4392, 0.7867], ["O", 0.8285, 0.5847, 0.5206], ["Ga", 0.8107, 0.8868, 0.8685], ["O", 0.6748, 0.726, 0.6464], ["O", 0.5503, 0.8138, 0.9555], ["Ga", 0.752, 0.1444, 0.9073], ["Si", 0.283, 0.4737, 0.7858], ["O", 0.9081, 0.7705, 0.8895], ["O", 0.8589, 0.2782, 0.8959], ["O", 0.7336, 0.0623, 0.956], ["O", 0.8453, 0.0474, 0.8719], ["O", 0.3251, 0.3416, 0.5166], ["Si", 0.1492, 0.5362, 0.9154], ["O", 0.3046, 0.843, 0.9762], ["Ga", 0.6401, 0.1348, 0.484], ["Ga", 0.9655, 0.2086, 0.8564], ["Si", 0.2973, 0.0092, 0.7662], ["Ga", 0.6808, 0.1514, 0.708], ["O", 0.3423, 0.3761, 0.6788], ["O", 0.7524, 0.1928, 0.4512], ["O", 0.8486, 0.728, 0.5967], ["Si", 0.8518, 0.7924, 0.7723], ["O", 0.2354, 0.4484, 0.8914], ["O", 0.1071, 0.6439, 0.7154], ["Si", 0.7572, 0.2958, 0.7823], ["O", 0.049, 0.9924, 0.694], ["Si", 0.1868, 0.0252, 0.6803], ["Ga", 0.6064, 0.8243, 0.8212], ["O", 0.2277, 0.6987, 0.4581], ["O", 0.1105, 0.2829, 0.8308], ["O", 0.8251, 0.9767, 0.5874], ["O", 0.473, 0.9989, 0.9095], ["O", 0.1698, 0.0746, 0.7774], ["O", 0.0735, 0.919, 0.9235], ["O", 0.3553, 0.4014, 0.8201], ["Si", 0.5169, 0.8587, 0.9102], ["O", 0.163, 0.3392, 0.5951], ["O", 0.9857, 0.7553, 0.7884], ["O", 0.525, 0.2592, 0.4969], ["Ga", 0.502, 0.3975, 0.6781], ["Si", 0.0419, 0.3872, 0.6215], ["O", 0.3861, 0.0525, 0.5312], ["Ga", 0.2665, 0.3164, 0.8588], ["Si", 0.5808, 0.5164, 0.5891], ["Ga", 0.0882, 0.6469, 0.7689], ["O", 0.4895, 0.4857, 0.4711], ["O", 0.1609, 0.5468, 0.8028], ["O", 0.6224, 0.6272, 0.9955], ["Ga", 0.1233, 0.2367, 0.7781], ["Ga", 0.2588, 0.2035, 0.6112], ["Si", 0.5288, 0.1507, 0.633], ["O", 0.2936, 0.9975, 0.7149], ["Ga", 0.4037, 0.7322, 0.7624], ["O", 0.353, 0.5744, 0.7578], ["O", 0.012, 0.4969, 0.92], ["O", 0.4063, 0.767, 0.8957], ["O", 0.8798, 0.8907, 0.4221], ["O", 0.8843, 0.3747, 0.4235], ["Ga", 0.9189, 0.2443, 0.694], ["Si", 0.5762, 0.7741, 0.6057], ["O", 0.2312, 0.3605, 0.7557], ["O", 0.6331, 0.2109, 0.7882], ["O", 0.1573, 0.5476, 0.5202], ["O", 0.5136, 0.514, 0.6347], ["O", 0.496, 0.0254, 0.656], ["O", 0.0383, 0.8696, 0.5847], ["Si", 0.2575, 0.991, 0.5472], ["O", 0.0111, 0.1326, 0.9653], ["Ga", 0.8789, 0.4053, 0.9322], ["Ga", 0.1813, 0.8165, 0.6059], ["O", 0.0615, 0.2733, 0.5131], ["O", 0.579, 0.5278, 0.7106], ["Si", 0.8292, 0.7297, 0.6465], ["O", 0.0809, 0.5091, 0.4459], ["Ga", 0.5274, 0.6537, 0.6756], ["O", 0.9506, 0.2881, 0.6419], ["O", 0.8768, 0.2457, 0.8061], ["O", 0.5881, 0.245, 0.6704], ["Si", 0.0981, 0.0671, 0.9311], ["Si", 0.1194, 0.6148, 0.4786], ["Ga", 0.8472, 0.5487, 0.5725], ["O", 0.2857, 0.8543, 0.5654], ["O", 0.3711, 0.3844, 0.9857], ["O", 0.3208, 0.8677, 0.7806], ["O", 0.3596, 0.1994, 0.8822], ["O", 0.2289, 0.0642, 0.9556], ["O", 0.8644, 0.8808, 0.9885], ["O", 0.0144, 0.0888, 0.4441], ["O", 0.578, 0.6607, 0.575], ["O", 0.2019, 0.0784, 0.5829], ["O", 0.0973, 0.458, 0.664], ["Si", 0.9047, 0.9601, 0.6985], ["Si", 0.0235, 0.7807, 0.9184], ["O", 0.2425, 0.9205, 0.6494], ["O", 0.2364, 0.5756, 0.9571], ["Si", 0.4777, 0.1503, 0.906], ["O", 0.8673, 0.8592, 0.6652], ["O", 0.5079, 0.0624, 0.4547], ["O", 0.2519, 0.18, 0.4544], ["O", 0.8947, 0.3394, 0.9829], ["Ga", 0.2897, 0.7424, 0.9334], ["O", 0.4226, 0.2287, 0.6123], ["O", 0.5156, 0.4443, 0.5523], ["O", 0.4075, 0.1065, 0.7754], ["O", 0.8337, 0.0898, 0.6872], ["O", 0.0126, 0.7183, 0.9628], ["O", 0.867, 0.9136, 0.7429], ["O", 0.7822, 0.2769, 0.7302], ["O", 0.7778, 0.6864, 0.7483], ["O", 0.1459, 0.6933, 0.9018], ["O", 0.3687, 0.3597, 0.4204], ["O", 0.1999, 0.1678, 0.6652], ["Ga", 0.1991, 0.3351, 0.7002], ["O", 0.5663, 0.9807, 0.8146], ["O", 0.3751, 0.8741, 0.4287], ["O", 0.7196, 0.4743, 0.5966], ["O", 0.6036, 0.8991, 0.5839], ["O", 0.7505, 0.4992, 0.9477], ["O", 0.002, 0.706, 0.4807], ["Ga", 0.3831, 0.1558, 0.4897], ["Ga", 0.4037, 0.897, 0.6729], ["Si", 0.9012, 0.8585, 0.5718], ["O", 0.9864, 0.4854, 0.591], ["Si", 0.0691, 0.6105, 0.6699], ["O", 0.4557, 0.7693, 0.6345], ["O", 0.4879, 0.2025, 0.9528], ["O", 0.1614, 0.9946, 0.5095], ["O", 0.607, 0.1859, 0.8853], ["Ga", 0.6584, 0.5733, 0.7615], ["O", 0.6358, 0.8346, 0.8783], ["Si", 0.6888, 0.0193, 0.5732], ["O", 0.0873, 0.1383, 0.8895], ["O", 0.4533, 0.7723, 0.7094], ["Si", 0.8619, 0.709, 0.4969]]}, "structure_after_r2scan": {"lattice_angstrom": [[10.88, 0.0, 0.0], [0.0, 10.88, 0.0], [0.0, 0.0, 32.915]], "sites_fractional": [["Si", 0.9774, 0.9972, 0.4092], ["Si", 0.2722, 0.2525, 0.4096], ["Si", 0.9904, 0.471, 0.4086], ["Si", 0.2722, 0.7697, 0.416], ["Si", 0.4744, 0.977, 0.413], ["Si", 0.7846, 0.2706, 0.411], ["Si", 0.4719, 0.4691, 0.4202], ["Si", 0.7851, 0.7777, 0.4133], ["Si", 0.1268, 0.3613, 0.3697], ["Si", 0.3794, 0.1167, 0.3687], ["Si", 0.1269, 0.8768, 0.3752], ["Si", 0.3777, 0.6222, 0.3769], ["Si", 0.6261, 0.3773, 0.3771], ["Si", 0.8725, 0.128, 0.3666], ["Si", 0.6263, 0.8715, 0.3754], ["Si", 0.8824, 0.6264, 0.373], ["Si", 0.0006, 0.2474, 0.3275], ["Si", 0.2464, 0.9967, 0.33], ["Si", 0.0048, 0.752, 0.3312], ["Si", 0.2519, 0.4999, 0.3321], ["Si", 0.5056, 0.2526, 0.3314], ["Si", 0.7438, 0.9978, 0.3302], ["Si", 0.5005, 0.7466, 0.3326], ["Si", 0.7487, 0.5025, 0.3325], ["Si", 0.125, 0.125, 0.2892], ["Si", 0.375, 0.375, 0.2892], ["Si", 0.125, 0.625, 0.2892], ["Si", 0.375, 0.875, 0.2892], ["Si", 0.625, 0.125, 0.2892], ["Si", 0.875, 0.375, 0.2892], ["Si", 0.625, 0.625, 0.2892], ["Si", 0.875, 0.875, 0.2892], ["Si", 0.0, 0.0, 0.2479], ["Si", 0.25, 0.25, 0.2479], ["Si", 0.0, 0.5, 0.2479], ["Si", 0.25, 0.75, 0.2479], ["Si", 0.5, 0.0, 0.2479], ["Si", 0.75, 0.25, 0.2479], ["Si", 0.5, 0.5, 0.2479], ["Si", 0.75, 0.75, 0.2479], ["Si", 0.125, 0.375, 0.2066], ["Si", 0.375, 0.125, 0.2066], ["Si", 0.125, 0.875, 0.2066], ["Si", 0.375, 0.625, 0.2066], ["Si", 0.625, 0.375, 0.2066], ["Si", 0.875, 0.125, 0.2066], ["Si", 0.625, 0.875, 0.2066], ["Si", 0.875, 0.625, 0.2066], ["Si", 0.0, 0.25, 0.1653], ["Si", 0.25, 0.0, 0.1653], ["Si", 0.0, 0.75, 0.1653], ["Si", 0.25, 0.5, 0.1653], ["Si", 0.5, 0.25, 0.1653], ["Si", 0.75, 0.0, 0.1653], ["Si", 0.5, 0.75, 0.1653], ["Si", 0.75, 0.5, 0.1653], ["Si", 0.125, 0.125, 0.1239], ["Si", 0.375, 0.375, 0.1239], ["Si", 0.125, 0.625, 0.1239], ["Si", 0.375, 0.875, 0.1239], ["Si", 0.625, 0.125, 0.1239], ["Si", 0.875, 0.375, 0.1239], ["Si", 0.625, 0.625, 0.1239], ["Si", 0.875, 0.875, 0.1239], ["Si", 0.9979, 0.0025, 0.0849], ["Si", 0.2499, 0.2472, 0.081], ["Si", 0.0016, 0.4974, 0.0805], ["Si", 0.2461, 0.7545, 0.0814], ["Si", 0.4988, 0.0041, 0.0828], ["Si", 0.7418, 0.2555, 0.0824], ["Si", 0.4998, 0.5013, 0.0809], ["Si", 0.7499, 0.7511, 0.0831], ["Si", 0.1279, 0.3713, 0.0372], ["Si", 0.3726, 0.1175, 0.0386], ["Si", 0.1164, 0.8835, 0.0414], ["Si", 0.3811, 0.6398, 0.0398], ["Si", 0.6189, 0.3718, 0.0364], ["Si", 0.8697, 0.1258, 0.0465], ["Si", 0.6335, 0.8907, 0.043], ["Si", 0.8671, 0.6195, 0.0407], ["Si", 0.9859, 0.2377, 0.0023], ["Si", 0.2583, 0.9775, 0.9964], ["Si", 0.9617, 0.7794, 0.0059], ["Si", 0.2776, 0.4921, 0.0014], ["Si", 0.4633, 0.2691, 0.9967], ["Si", 0.7721, 0.9984, 0.9992], ["Si", 0.5384, 0.7505, 0.0017], ["Si", 0.7218, 0.5213, 0.9967], ["O", 0.0526, 0.2711, 0.7262], ["O", 0.7778, 0.8379, 0.8147], ["O", 0.9109, 0.6281, 0.6652], ["O", 0.679, 0.0633, 0.5285], ["Si", 0.5539, 0.089, 0.7819], ["Ga", 0.1609, 0.3976, 0.5291], ["O", 0.6425, 0.1333, 0.6057], ["O", 0.7552, 0.7272, 0.4596], ["O", 0.5514, 0.7019, 0.7903], ["O", 0.8546, 0.8339, 0.5258], ["O", 0.606, 0.0393, 0.738], ["Si", 0.462, 0.3978, 0.5087], ["O", 0.1395, 0.6873, 0.6366], ["Ga", 0.1008, 0.1385, 0.4877], ["O", 0.7171, 0.4465, 0.7865], ["O", 0.8276, 0.5914, 0.5204], ["Ga", 0.8116, 0.8916, 0.87], ["O", 0.6725, 0.7315, 0.6469], ["O", 0.5511, 0.8202, 0.9573], ["Ga", 0.7517, 0.1479, 0.9089], ["Si", 0.2756, 0.4721, 0.7869], ["O", 0.9111, 0.7745, 0.8891], ["O", 0.8572, 0.282, 0.897], ["O", 0.7339, 0.0613, 0.9564], ["O", 0.846, 0.0527, 0.8722], ["O", 0.3218, 0.3645, 0.5186], ["Si", 0.1454, 0.54, 0.9167], ["O", 0.305, 0.8457, 0.9769], ["Ga", 0.6377, 0.1421, 0.4837], ["Ga", 0.9634, 0.211, 0.8584], ["Si", 0.2967, 0.0136, 0.7669], ["Ga", 0.6802, 0.1564, 0.7102], ["O", 0.3373, 0.3977, 0.6797], ["O", 0.7529, 0.1991, 0.4526], ["O", 0.8468, 0.7347, 0.5968], ["Si", 0.8509, 0.797, 0.773], ["O", 0.228, 0.4488, 0.8925], ["O", 0.1009, 0.6497, 0.7154], ["Si", 0.7544, 0.3028, 0.7837], ["O", 0.0479, 0.0008, 0.6943], ["Si", 0.187, 0.0307, 0.6811], ["Ga", 0.6067, 0.8289, 0.8228], ["O", 0.2241, 0.7032, 0.4579], ["O", 0.1084, 0.281, 0.8313], ["O", 0.8235, 0.9826, 0.5871], ["O", 0.4713, 0.0009, 0.9097], ["O", 0.1677, 0.0772, 0.7771], ["O", 0.0728, 0.9253, 0.9223], ["O", 0.348, 0.4059, 0.8222], ["Si", 0.5163, 0.8612, 0.9119], ["O", 0.1598, 0.3426, 0.5974], ["O", 0.9842, 0.7555, 0.7885], ["O", 0.5143, 0.2594, 0.496], ["Ga", 0.4982, 0.4016, 0.6773], ["Si", 0.0388, 0.39, 0.6224], ["O", 0.3859, 0.061, 0.534], ["Ga", 0.2625, 0.3167, 0.8611], ["Si", 0.5818, 0.5196, 0.5881], ["Ga", 0.0793, 0.6409, 0.7687], ["O", 0.4945, 0.4887, 0.4703], ["O", 0.1407, 0.528, 0.8003], ["O", 0.6191, 0.6291, 0.9943], ["Ga", 0.1235, 0.2394, 0.7786], ["Ga", 0.2581, 0.2121, 0.6114], ["Si", 0.5264, 0.1544, 0.6353], ["O", 0.2933, 0.001, 0.7158], ["Ga", 0.4015, 0.7367, 0.7635], ["O", 0.3393, 0.5833, 0.7617], ["O", 0.007, 0.5042, 0.9207], ["O", 0.4074, 0.7675, 0.8973], ["O", 0.8763, 0.8932, 0.4229], ["O", 0.8832, 0.3776, 0.4246], ["Ga", 0.9173, 0.2497, 0.6955], ["Si", 0.5739, 0.7781, 0.6059], ["O", 0.2403, 0.3542, 0.7558], ["O", 0.6293, 0.218, 0.7883], ["O", 0.1416, 0.5611, 0.5208], ["O", 0.515, 0.5167, 0.6343], ["O", 0.4917, 0.0292, 0.6579], ["O", 0.0357, 0.875, 0.5843], ["Si", 0.2583, 0.9968, 0.5492], ["O", 0.0118, 0.1314, 0.9674], ["Ga", 0.8774, 0.4085, 0.9338], ["Ga", 0.1773, 0.8214, 0.6062], ["O", 0.0631, 0.275, 0.5154], ["O", 0.573, 0.5332, 0.7113], ["Si", 0.8268, 0.7356, 0.6464], ["O", 0.078, 0.5105, 0.4467], ["Ga", 0.5239, 0.6566, 0.6753], ["O", 0.9478, 0.2909, 0.6434], ["O", 0.8723, 0.2528, 0.8078], ["O", 0.5835, 0.2482, 0.6732], ["Si", 0.0995, 0.0712, 0.9327], ["Si", 0.1125, 0.6228, 0.4772], ["Ga", 0.8478, 0.5543, 0.5718], ["O", 0.2861, 0.8595, 0.5673], ["O", 0.3709, 0.3852, 0.9851], ["O", 0.3212, 0.8732, 0.7815], ["O", 0.3604, 0.202, 0.883], ["O", 0.2307, 0.066, 0.9566], ["O", 0.8647, 0.8829, 0.9887], ["O", 0.0105, 0.0854, 0.4464], ["O", 0.5748, 0.6651, 0.5753], ["O", 0.2048, 0.0788, 0.5868], ["O", 0.092, 0.4625, 0.6649], ["Si", 0.9044, 0.965, 0.6989], ["Si", 0.0263, 0.7857, 0.9186], ["O", 0.2391, 0.9224, 0.651], ["O", 0.2346, 0.5754, 0.9582], ["Si", 0.4785, 0.1522, 0.907], ["O", 0.8664, 0.8649, 0.6653], ["O", 0.5095, 0.0569, 0.4554], ["O", 0.2514, 0.1827, 0.4554], ["O", 0.8954, 0.3386, 0.9833], ["Ga", 0.2921, 0.7398, 0.9356], ["O", 0.4217, 0.2373, 0.6157], ["O", 0.5253, 0.4437, 0.551], ["O", 0.4063, 0.1112, 0.7764], ["O", 0.8321, 0.0947, 0.6889], ["O", 0.0155, 0.7251, 0.963], ["O", 0.8693, 0.9173, 0.7433], ["O", 0.7813, 0.2816, 0.7316], ["O", 0.7745, 0.6928, 0.7488], ["O", 0.1476, 0.6959, 0.9025], ["O", 0.3667, 0.3618, 0.4225], ["O", 0.2037, 0.1745, 0.6672], ["Ga", 0.1996, 0.3377, 0.7004], ["O", 0.5662, 0.9852, 0.8155], ["O", 0.3732, 0.8761, 0.4295], ["O", 0.7214, 0.4833, 0.5975], ["O", 0.6026, 0.9046, 0.5854], ["O", 0.7471, 0.4988, 0.9487], ["O", 0.9946, 0.7134, 0.4775], ["Ga", 0.3855, 0.1421, 0.4871], ["Ga", 0.4005, 0.8987, 0.6735], ["Si", 0.8985, 0.8639, 0.5712], ["O", 0.9831, 0.4894, 0.5925], ["Si", 0.0643, 0.6143, 0.6699], ["O", 0.4535, 0.7726, 0.635], ["O", 0.4908, 0.2047, 0.9534], ["O", 0.1628, 0.0027, 0.5118], ["O", 0.6076, 0.1857, 0.8856], ["Ga", 0.6547, 0.5802, 0.7616], ["O", 0.6363, 0.8391, 0.8794], ["Si", 0.6861, 0.0262, 0.5745], ["O", 0.0883, 0.1489, 0.892], ["O", 0.4484, 0.7733, 0.7099], ["Si", 0.8566, 0.7151, 0.4955]]}, "definitions": "The barrier for holes is the channel's valence edge less the insulator's, and that for electrons is the insulator's conduction edge less the channel's. By our own rule, the glass's valence edge passes over one filled level for every 20 anions, which in oxides usually puts it 0.2 to 0.7 eV under the highest, and with nitrogen can put it further. Its conduction edge passes over up to as many empty levels that are spread over fewer than ten atoms.", "notes_on_the_results": {"why_null": "Most of this design's stacks have no gap, so charge can cross their interfaces and pin the line-up. The mean barriers are left null, as are those of each stack with no gap."}, "run_times": ["r²SCAN and HSE06 on the channel's crystal in our DFT code (8 atoms): 26 s on 16 vCPUs (Intel Xeon).", "melt, quench and vibrations of the glass with PET-MAD, 6 runs (121 atoms): 2,472 to 2,570 s each on 4 vCPUs (AMD EPYC).", "r²SCAN relaxation of the glass in our DFT code, 6 runs (121 atoms): 271 to 536 s each on 16 vCPUs (AMD EPYC, Intel Xeon).", "levels of the glass in our DFT code, once with HSE06 and twice with dielectric-dependent PBE0, 6 runs (121 atoms): 306 to 722 s each on 16 vCPUs (AMD EPYC).", "melt and quench of the insulator on the channel with PET-MAD, 10 runs (236 atoms): 532 to 1,524 s each on 16 vCPUs (AMD EPYC, Intel Xeon).", "r²SCAN relaxation of the stack in our DFT code, 10 runs (236 atoms): 128 to 621 s each on 16 vCPUs (AMD EPYC, Intel Xeon)."]}